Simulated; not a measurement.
{"formula": "Mg3CdTe4", "space_group": "P-4m2", "property": "point defect", "of": {"defect": "Li on Cd's site"}, "method": {"name": "r²SCAN+rVV10 supercell at one k-point, searched from several starting structures in PBEsol, corrected for its size, and set against HSE06's band edges", "program": "VASP 6.6.1, with our DFT code for the band edges and the permittivity, and pydefect 0.10.1 for the correction", "known_error": "Twenty-four acceptors' levels were 0.26 eV from measured ones on average, and mostly too deep, and localised holes were up to 0.8 eV too deep; formation energies were 0.5 eV off for Schottky and Frenkel pairs, nearly all in halides, and a like calculation of neutral oxygen vacancies was 0.8 eV off."}, "notes": ["Charges from +1 to −1 were calculated, in a supercell of 48 atoms whose images lie 10.2 Å apart. There, at one mean-value k-point, away from Γ, VASP relaxed nine defect structures with PBEsol, and then, with r²SCAN+rVV10, the best at each charge that the defect held. A relaxation stops, often at its first step in the second functional, once it is predicted to gain under 4 meV more in the first or 8 meV in the second, and that gain is counted. One that runs out of steps may have up to 50 meV left. The size correction (after Kumagai and Oba) uses a static permittivity of 7.8 to 7.9 by axis.", "The remaining notes are on the crystal's structure and ground state.", "The gap in r²SCAN+rVV10 is typically 20 to 30% too narrow, by our tests.", "With spin–orbit coupling a gap in r²SCAN+rVV10 is usually too narrow, so it needn't be nearer the real one than the gap without."], "caution": "Some of these results are doubtful; see the notes after them.", "values": {"host_band_gap_eV": 2.77, "stable_charges": [0, -1], "further_charges_may_be_stable": true, "transition_levels": [{"charges": "0/-1", "above_valence_band_eV": 0.62, "below_conduction_band_eV": 2.15, "kind": "hole localised at the defect"}], "formation_energy_with_fermi_level_at_valence_band_top_eV": {"+1": 1.06, "0": 0.92, "-1": 1.54}, "formation_energy_with_fermi_level_in_mid_gap_eV": 0.16, "growth_for_these_energies": {"favours_the_defect": "most", "chemical_potentials_from_elements_at_0_K_eV": {"Li": -1.72, "Cd": -0.94}, "in_equilibrium_with": ["solid MgTe from the Materials Project", "solid Li₂Te from the Materials Project", "solid MgTe₂ from the Materials Project"]}, "unpaired_electrons": {"0": 1, "-1": 0}, "capture_of_a_carrier": {"charge_before": 0, "captures": "electron", "zero_phonon_line_eV": 2.15, "relaxation_energy_eV": 0.44, "mean_phonon_energy_meV": 23, "huang_rhys_factor": 19.1, "classical_barrier_to_nonradiative_capture_eV": 1.7, "emission_peak_if_radiative_eV": 1.72, "emission_width_at_300_K_eV": 0.36}}, "structure": {"cell": {"a": 4.571, "c": 12.894}, "sites": [["Mg", "1a", 0, 0, 0], ["Mg", "2f", 0.5, 0.5, 0.2484], ["Cd", "1d", 0, 0, 0.5], ["Te", "2g", 0, 0.5, 0.1243], ["Te", "2g", 0, 0.5, 0.6285]], "relaxed_in": "r²SCAN+rVV10", "starting_structure": "a calculated one, made by putting other elements into a structure from the Materials Project or the Crystallography Open Database and relaxing it with the learned potential PET-OMat"}, "ground_state": {"method": "r²SCAN+rVV10", "program": "our DFT code", "energy_above_hull_meV_per_atom": 2, "magnetic_order": "none"}, "notes_on_the_results": {"notes": ["Aligned by the mean electrostatic potential, HSE06's valence-band top lies 0.27 eV below r²SCAN+rVV10's, and its conduction-band bottom 0.06 eV above r²SCAN+rVV10's, whose gap is 2.44 eV with the supercell's settings. These values leave out spin–orbit coupling, which narrows the ground state's gap by 0.25 eV. Unless it is said below, a deep level stays put while those edges move, so its depth changes by that edge's shift.", "At the level (0/−1) the hole is localised on a single Te (one with 1 Cd, 1 Li and 2 Mg neighbours). Its energy is taken from the orbital that it empties, in the distorted cell with that orbital filled, since r²SCAN would spread it out, and moves with the valence-band top from r²SCAN to HSE06. It isn't known whether the defect can turn positive, since no starting structure put a second hole into the first one's distortion.", "At a charge of −1, it has 4 Te at 2.75 Å, where Cd had 4 Te at 2.82 Å. At a charge of 0 the defect has the localised hole. 58% of its orbital is on one Te, with 23% in all on two more Te, up to 4.7 Å away. The first Te's 2 bonds to Mg, of 2.75 Å, lengthen by 0.07 Å, its bond to Li, of 2.75 Å, lengthens by 0.50 Å, and its bond to Cd, of 2.79 Å, lengthens by 0.11 Å. The Te moves 0.35 Å relative to those neighbours.", "At a charge of +1 it or the atoms near it can rearrange, but the best such structure that was found misses being stable by 0.13 eV where it comes nearest: it has 4 Te at 2.60 to 2.82 Å, where Cd had 4 Te at 2.82 Å, and lies 0.6 Å off the site, and 2 Te atoms have moved 0.9 Å off their sites.", "These energies put the crystal 2 meV per atom above its competing phases of other formulas, which is within the functional's error, so it is taken as level with them, which narrows the chemical potentials' range or fixes them.", "At a charge of 0 the defect can capture an electron from the conduction-band bottom, which frees 2.15 eV. The atoms then move, by 4.9 amu^½ Å in mass-weighted distance, and give 0.44 eV to phonons, so the emission peaks at 1.72 eV. Of that relaxation, 0.09 eV is the correction for the cell's size, mostly for the ions' polarisation beyond it. The motion and its forces are only those within the cell. By the forces that set off that motion, the phonons' mean energy is 23 meV, and so the Huang–Rhys factor is 19. That makes the band 0.23 eV wide at half its height in the cold, and 0.36 eV at 300 K. The two states' parabolas cross 1.7 eV up, which is the classical barrier to capture without light. Any error in HSE06's gap passes into these energies. Stiff modes rule the phonons' mean energy, so the Huang–Rhys factor is a lower bound. In our tests in GaN, this method's emission peaks were 0.15 to 0.9 eV too low.", "With the Fermi level less than 1.23 eV below the conduction-band bottom its energy is below zero, so it would form until it had pushed the Fermi level back.", "Only the nearest neighbours are listed, so longer bonds may be left out. HSE06 often makes so wide a gap too narrow, by a few tenths of an eV or, in the widest, by over 2 eV, so levels may lie further from one edge or both than is given, and one just inside the true gap may be missed. The edges' error also passes into the formation energies of charged states, and of those with a shallow or localised carrier."]}, "run_times": {"this_property": ["Our DFT code, r²SCAN single point, 2 runs (8 atoms): 7 s (32 k-points) and 13 s (128 k-points) on 4 vCPUs (Intel Xeon).", "Our DFT code, r²SCAN single point with band energies, 3 runs (8 atoms): from 9 s (32 k-points, bands at 3 k-points) to 15 s (147 k-points, bands at 4 k-points) on 4 vCPUs, summing to 38 s.", "Our DFT code, HSE06 single point with band energies (8 atoms, 36 k-points, bands at 2 k-points): 54 s on 16 vCPUs (AMD EPYC).", "Our DFT code, r²SCAN DFPT Γ-point phonons, permittivity and Born charges with their ground state (8 atoms, 72 k-points, further k-points of its own for the field's response): 49 s on 16 vCPUs (AMD EPYC).", "pydefect, finite-size charge corrections, 15 runs: 2 to 3 s each on 4 vCPUs (AMD EPYC), summing to 31 s.", "Its runs, timed or not, include those on the perfect crystal, and any on an element, but not those behind its hull of competing phases."]}}